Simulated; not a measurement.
{"formula": "CsI", "space_group": "Pm-3m", "property": "the electronic and static permittivities, Born charges and optical vibrations at Γ", "method": {"name": "the dielectric response, starting from the crystal as relaxed in PBE0", "program": "our DFT code", "run_in": "PBE0", "as_run": ["Our DFT code calculated the response to a field and the vibrations at Γ by perturbation theory in PBE0, for the relaxed crystal."], "by_quantity": ["birefringence: PBE0, of the electrons alone, at long wavelengths; in size", "refractive index: PBE0, of the electrons alone, at long wavelengths"], "in_general": "Perturbation theory gives the electronic permittivity and, except in most magnets, the Born charges. Where it can't take the ground state's functional, another stands in. Harmonic vibrations give the ions' part. Against measurements, r²SCAN's electronic permittivity was typically 5% off (HSE06's 2%), at worst 31% high or 66% low, and the top frequency 3%. Across 120 crystals, r²SCAN's static permittivity was typically 4% off below 20, and 21% above. Our DFT code gives the electrons' response and force constants. A repeat uses VASP. Our own scripts take slopes where runs give only forces or Berry phases, impose symmetry and sum rules, find the modes, and apply Gonze and Lee's formulas."}, "notes": ["Our DFT code calculated the response to a field and the vibrations at Γ by perturbation theory in PBE0, for the relaxed crystal."], "structure": {"cell": {"a": 4.642}, "sites": [["Cs", "1a", 0, 0, 0], ["I", "1b", 0.5, 0.5, 0.5]], "relaxed_in": "PBE0", "starting_structure": "a measured one from the Crystallography Open Database"}, "values": {"electronic_permittivity": 3.03, "static_permittivity": 8.4, "refractive_index": 1.741, "birefringence": 0, "lowest_optical_vibration_at_Γ_in_cm⁻¹": 49, "highest_vibration_at_Γ_without_the_longitudinal_shift_in_cm⁻¹": 49, "highest_vibration_at_Γ_with_the_longitudinal_shift_in_cm⁻¹": 82}, "notes_on_the_results": {"notes": ["Electronic permittivity ε∞, with the ions held: 3.03. Well below the gap and above the vibrations, the mean gives a refractive index of 1.741.", "Born charges in e, as means over directions: Cs +1.31, I −1.31.", "Static permittivity, with the ions free and the cell held: 8.43. The ions' part comes from the vibration at 49 cm⁻¹, whose kinetic energy is 51% I and 49% Cs.", "Optical vibrations at Γ, without the longitudinal shift, in cm⁻¹: 49* (×3). Those marked * are infrared-active. With the field that a long polar wave brings, the highest frequency in any direction is 82 cm⁻¹."]}, "run_times": {"this_calculation": ["Our DFT code, PBE0 DFPT Γ-point phonons with their ground state (2 atoms, 5×5×5 k-mesh): 92 s on 16 vCPUs (Intel Xeon).", "Our DFT code, PBE0 single point (2 atoms, 32 k-points): 3 s on 16 vCPUs (Intel Xeon).", "Our DFT code, PBE0 DFPT permittivity and Born charges with their ground state, 2 runs (2 atoms): 9 s (32 k-points) and 1.7 min (5×5×5 k-mesh) on 16 vCPUs (Intel Xeon).", "Together these used 55 vCPU-minutes."]}}